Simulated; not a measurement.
{"formula": "BiAlO3", "space_group": "R3m", "property": "relaxed structure and formation energy", "method": {"name": "r²SCAN", "program": "dft", "known_error": "On oxides and halides in our tests, it missed measured formation enthalpies by 0.07 eV per atom and volumes by 1% on average. Its competing phases and elements may have used any of our builds. Put on one zero, their energies agreed within 0.13 meV per atom in nine of ten, but about one magnetic run in fifty ended in another state."}, "notes": ["A learned potential took the relaxation's first steps, and DFT finished it. No distortion of lower symmetry was looked for, except any that an order of spins or orbitals brings, so the crystal may be unstable against one.", "The values with spin–orbit coupling rest on a further run, with no atom moved. All the others leave it out. In our tests on four compounds of Pb, formation energies lay 0.12 eV per atom below measured enthalpies on average without the coupling, and 0.03 below with it.", "The hull is built from a list of measured and predicted phases of these elements, in the same method. Most of those were relaxed by a learned potential and then loosely by DFT, which in a few left the potential's cell as it was.", "Without spin–orbit coupling, which lowers free atoms of Tl, Pb, Bi and Po, the cohesive energy is too high.", "The measured crystal that matches it was made under high pressure, and may be only metastable at normal pressure.", "The formation energy is relative to rhombohedral Bi, fcc Al and O₂ molecules.", "With spin–orbit coupling a gap in r²SCAN is usually too narrow, so it needn't be nearer the real one than the gap without."], "values": {"formation_energy_eV_per_atom": -2.26, "energy_above_hull_meV_per_atom": 57, "cohesive_energy_eV_per_atom": 5.14, "band_gap_eV": 3.21, "gap_is_direct": false, "least_direct_gap_eV": 3.55, "density_g_per_cm3": 8.4, "volume_Å3_per_atom": 11.22, "magnetic_order": "none", "formation_energy_with_spin_orbit_eV_per_atom": -2.168, "band_gap_with_spin_orbit_eV": 2.86, "least_direct_gap_with_spin_orbit_eV": 3.17, "dimensions_of_bonding": 3, "is_polar": true, "nearest_neighbours_Å": {"Al–O": 1.86, "Bi–O": 2.24}, "neighbours": {"Bi": "9 O (3 at 2.24 and 6 at 2.75 Å) [distorted BiO₃ trigonal pyramid; 3 more O at 3.24 Å]", "Al": "6 O (3 at 1.86 and 3 at 1.98 Å) [AlO₆ octahedron, angles 82 to 97°]", "O": "2 Al at 1.86 and 1.98 Å (169° apart) and 3 Bi (1 at 2.24 and 2 at 2.75 Å)"}, "shortest_distances_of_other_pairs_Å": {"Bi–Al": 2.97, "Bi–Bi": 3.83, "Al–Al": 3.83}, "lowest_mixture_of_other_formulas": [{"formula": "Bi2Al4O9", "space_group": "Pbam", "share_of_atoms": 0.75, "formation_energy_eV_per_atom": -2.661, "structure_is_from": "the Materials Project"}, {"formula": "Bi2O3", "space_group": "P2_1/c", "share_of_atoms": 0.25, "formation_energy_eV_per_atom": -1.284, "structure_is_from": "the Materials Project"}], "energy_above_that_mixture_meV_per_atom": 57}, "measured": ["Measured at an unlisted temperature, in space group R3c: a = 5.375 Å and c = 13.393 Å (Belik et al., Chemistry of Materials 18, 133, 2006; COD 4002369). That crystal was made under high pressure. The relaxed volume is 0.5% larger. The relaxed crystal is more symmetric than the measured one: its cell's shape differs by strains of up to 0.3%, and its atoms are displaced by up to 0.15 Å. The measured crystal has twice as many atoms in its primitive cell.", "Measured on BiAlO3 (perovskite, R3c): density 8.201 g/cm³ (from unit-cell volume)."], "structure": {"cell": {"a": 5.375, "c": 6.728}, "sites": [["Bi", "3a", 0, 0, 0], ["Al", "3a", 0, 0, 0.4416], ["O", "9b", 0.161, 0.839, 0.2483]], "relaxed_in": "r²SCAN", "before_relaxation": {"source": "a calculated one from the Open Quantum Materials Database", "space_group": "Cm", "cell": {"a": 5.405, "b": 5.346, "c": 3.896, "beta": 91.44}, "sites": [["Bi", "2a", 0, 0, 0], ["Al", "2a", 0.4511, 0, 0.5624], ["O", "2a", 0.4247, 0, 0.0855], ["O", "4b", 0.1847, 0.2441, 0.6044]]}}, "notes_on_the_results": {"notes": ["The crystal's relaxation began in space group Cm with 5 atoms in the primitive cell, and ended within 0.03 Å of the higher symmetry of space group R3m.", "Through its 9 O, Bi shares faces with 4 Al, edges with 6 Bi and 3 Al, and corners with 6 Bi. Through its 6 O, Al shares faces with 4 Bi, edges with 3 Bi, and corners with 6 Al (Al–O–Al 169°).", "Another structure of this formula, one built by analogy with a form of BiGaO₃, in space group Pcca, lies 10 meV per atom below the crystal. That structure has a formation energy of −2.271 eV per atom and 13.3 Å³ per atom, and is listed with 20 atoms in its primitive cell. On its own mesh of k-points, that structure's gap is 2.8 eV in r²SCAN.", "Another structure of this formula, a measured one (COD 4002369) in space group R3c, lies 4 meV per atom below the crystal, which counts as a tie, and has nearly the same volume.", "No moments survive from a start with parallel spins.", "The band gap is indirect, from the zone-boundary point k = (0, 0, 1.5) to the zone-boundary point k = (0.5, 0, 0.5). The least direct gap lies at the zone-boundary point k = (0.5, 0, 0.5). Here k is in the reciprocal axes of the conventional cell.", "Without spin–orbit coupling, a wide gap in r²SCAN of an oxide of Bi is typically within about 10% of the measured edge of absorption."]}, "run_times": {"relaxation_and_ground_state": ["The learned potential PET-MAD, first guess at the structure, which DFT may not use (5 atoms): 18 s on 4 vCPUs (AMD EPYC).", "r²SCAN single point, 2 runs (5 atoms): 5 s (144 k-points, spin-polarised) and 5 s (96 k-points) on 4 vCPUs (AMD EPYC).", "r²SCAN relaxation (5 atoms, 144 k-points, 9 steps): 11 s on 4 vCPUs (AMD EPYC).", "r²SCAN relaxation (5 atoms, 700 k-points, 4 steps): 7 s on 16 vCPUs (AMD EPYC).", "r²SCAN single point with band energies, 2 runs (5 atoms, 144 k-points): 6 s (bands at 36 k-points) and 11 s (bands at 279 k-points) on 4 vCPUs (AMD EPYC).", "r²SCAN+SOC single point with band energies, 2 runs (5 atoms, 96 k-points): 8 s (bands at 11 k-points) and 9 s (with a search for the band edges over many further k-points) on 4 vCPUs (AMD EPYC).", "Together these used 6.7 vCPU-minutes."]}}